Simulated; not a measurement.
{"formula": "Hf3Fe8Zn", "space_group": "R3m", "property": "relaxed structure and formation energy", "method": {"name": "r²SCAN", "program": "dft", "known_error": "On magnetic metals in our tests, it missed measured formation enthalpies by 0.08 eV per atom and volumes by 2% on average. Its competing phases and elements may have used any of our builds. Put on one zero, their energies agreed within 0.13 meV per atom in nine of ten, but about one magnetic run in fifty ended in another state."}, "notes": ["A learned potential took the relaxation's first steps, and DFT finished it. No distortion of lower symmetry was looked for, except any that an order of spins or orbitals brings, so the crystal may be unstable against one.", "The values with spin–orbit coupling rest on a further run, with no atom moved and the spins started along c. All the others leave it out.", "The hull is built from a list of measured and predicted phases of these elements, in the same method. Most of those were relaxed by a learned potential and then loosely by DFT, which in a few left the potential's cell as it was.", "In our tests the cohesive energies of 22 transition metals missed by 0.4 eV per atom on average, and a compound carries its elements' errors in proportion.", "The states at the Fermi level are averaged over about 0.1 eV.", "A label such as Hf1 counts that element's sites, in the structure's order.", "The formation energy is relative to hcp Hf, ferromagnetic bcc Fe and hcp Zn.", "Our list of phases has no other structure of this formula, so none was compared.", "r²SCAN puts the magnetic metals Cr, Fe and Co too low in energy beside many of their compounds, so one that has been made can seem unstable, most of all where that element is among its competing phases. In our tests, the formation energies of CoSb, Co₂P, Zr₂Co, HfCo₂, FeGe, FeSi and Cr₃Si lay about 0.1 to 0.2 eV per atom above measured ones, but those of Pt's alloys with Cr or Fe (CrPt₃, FePt, FePt₃ and Fe₃Pt) lay about as far below.", "r²SCAN can give a metal moments that are too large, or that the real one lacks, and can choose the wrong order."], "structure": {"cell": {"a": 4.917, "c": 24.064}, "sites": [["Hf", "3a", 0, 0, 0], ["Hf", "3a", 0, 0, 0.1276], ["Hf", "3a", 0, 0, 0.5072], ["Fe", "3a", 0, 0, 0.3152], ["Fe", "3a", 0, 0, 0.815], ["Fe", "9b", 0.1661, 0.8339, 0.3983], ["Fe", "9b", 0.1674, 0.8326, 0.8989], ["Zn", "3a", 0, 0, 0.6297]], "relaxed_in": "r²SCAN", "before_relaxation": {"source": "a calculated one from the Alexandria database", "space_group": "R3m", "cell": {"a": 4.88, "c": 23.854}, "sites": [["Hf", "3a", 0, 0, 0], ["Hf", "3a", 0, 0, 0.1276], ["Hf", "3a", 0, 0, 0.5081], ["Fe", "3a", 0, 0, 0.3156], ["Fe", "3a", 0, 0, 0.816], ["Fe", "9b", 0.1671, 0.8329, 0.3987], ["Fe", "9b", 0.1677, 0.8323, 0.8996], ["Zn", "3a", 0, 0, 0.6303]]}}, "values": {"formation_energy_eV_per_atom": -0.158, "energy_above_hull_meV_per_atom": 42, "cohesive_energy_eV_per_atom": 4.98, "band_gap_eV": 0.0, "states_at_fermi_level_per_eV_per_atom": 0.76, "unenhanced_sommerfeld_coefficient_mJ_per_K2_per_mol_of_atoms": 1.79, "density_g_per_cm3": 10.36, "volume_Å3_per_atom": 14.0, "magnetic_order": "ferrimagnetic", "kind_of_order_is_decided_in_this_method": true, "net_moment_μB_per_formula_unit": 15.42, "formation_energy_with_spin_orbit_eV_per_atom": -0.161, "band_gap_with_spin_orbit_eV": 0.0, "states_at_fermi_level_with_spin_orbit_per_eV_per_atom": 0.74, "dimensions_of_bonding": 3, "is_polar": true, "nearest_neighbours_Å": {"Fe–Fe": 2.45, "Hf–Fe": 2.82, "Fe–Zn": 2.84}, "neighbours": {"Hf1": "12 Fe (3 at 2.82, 3 at 2.87 and 6 at 2.91 Å), 3 Zn at 2.98 Å and 1 Hf at 3.07 Å", "Hf2": "12 Fe (9 at 2.88 and 3 at 2.89 Å) and 4 Hf (3 at 3.05 and 1 at 3.07 Å)", "Hf3": "12 Fe (6 at 2.83, 3 at 2.90 and 3 at 2.98 Å), 1 Zn at 2.95 Å and 3 Hf at 3.05 Å", "Fe1": "6 Fe at 2.45 Å, 3 Hf at 2.87 Å and 3 Zn at 2.87 Å [icosahedron]", "Fe2": "6 Fe (3 at 2.46 and 3 at 2.47 Å) and 6 Hf (3 at 2.88 and 3 at 2.90 Å) [icosahedron]", "Fe3": "6 Fe (3 at 2.45, 1 at 2.46 and 2 at 2.47 Å), 1 Zn at 2.84 Å and 5 Hf (2 at 2.88, 2 at 2.91 and 1 at 2.98 Å) [icosahedron]", "Fe4": "6 Fe (3 at 2.45 and 3 at 2.47 Å), 4 Hf (1 at 2.82, 2 at 2.83 and 1 at 2.89 Å) and 2 Zn at 2.90 Å [icosahedron]", "Zn": "12 Fe (3 at 2.84, 3 at 2.87 and 6 at 2.90 Å) and 4 Hf (1 at 2.95 and 3 at 2.98 Å)"}, "lowest_mixture_of_other_formulas": [{"formula": "HfFe2", "space_group": "Fd-3m", "share_of_atoms": 0.475, "formation_energy_eV_per_atom": -0.256, "structure_is_from": "the Materials Project"}, {"formula": "HfFe5", "space_group": "F-43m", "share_of_atoms": 0.42, "formation_energy_eV_per_atom": -0.133, "structure_is_by_analogy": true}, {"formula": "Hf6Zn23", "space_group": "Fm-3m", "share_of_atoms": 0.105, "formation_energy_eV_per_atom": -0.219, "structure_is_from": "Alexandria"}], "energy_above_that_mixture_meV_per_atom": 42}, "notes_on_the_results": {"notes": ["The relaxed crystal is itself among the listed phases, one from Alexandria."]}, "run_times": {"relaxation_and_ground_state": ["The learned potential PET-OMat, first guess at the structure, which DFT may not use (12 atoms): 9 s on 4 vCPUs (Intel Xeon).", "r²SCAN single point, 3 runs (12 atoms, spin-polarised): from 28 s (64 k-points) to 8.3 min (500 k-points) on 4 vCPUs, summing to 10 min.", "r²SCAN single point (12 atoms, 256 k-points, spin-polarised, light settings): 38 s on one H100 GPU.", "r²SCAN single point, 4 runs (spin-polarised, light settings): from 3.6 min to 4.2 min (both of those: 24 atoms, 128 k-points) on 16 vCPUs, summing to 15 min.", "r²SCAN relaxation, 4 runs (spin-polarised): from 79 s (12 atoms, 256 k-points, 6 steps) to 4.7 min (24 atoms, 128 k-points, 7 steps) on 4 vCPUs, summing to 11 min.", "r²SCAN single point, 16 runs: from 13 s (12 atoms, 256 k-points, light settings) to 5.2 min (12 atoms, 500 k-points, spin-polarised) on 4 vCPUs, summing to 20 min.", "r²SCAN single point, 4 runs (spin-polarised): from 19 s to 60 s (both of those: 24 atoms, 128 k-points, light settings) on 16 vCPUs, summing to 2.6 min.", "r²SCAN single point, with its SCF unconverged, 2 runs (spin-polarised, light settings): 6.3 min (24 atoms, 128 k-points) and 12 min (12 atoms, 256 k-points) on 4 vCPUs.", "r²SCAN relaxation (12 atoms, 256 k-points, spin-polarised, 6 steps): 6.2 min on 4 vCPUs (AMD EPYC 9R45).", "r²SCAN single point with band energies (12 atoms, 512 k-points, bands at 150 k-points, spin-polarised): 37 s on 16 vCPUs (AMD EPYC).", "r²SCAN single point with density of states (12 atoms, 108 k-points, 864-point k-mesh for the density of states, spin-polarised): 59 s on 4 vCPUs (Intel Xeon 6975P-C).", "r²SCAN+SOC single point with density of states (12 atoms, 108 k-points, 864-point k-mesh for the density of states): 20 s on one H100 GPU.", "Together these used 9.4 vCPU-hours and 57 s of an H100."]}}